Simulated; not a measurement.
{"formula": "Tl2UTe3O12", "space_group": "R-3m", "property": "relaxed structure and formation energy", "method": {"name": "r²SCAN", "program": "dft", "known_error": "On compounds of Pa to Cm in our tests, with or without rVV10, it missed over 50 measured formation enthalpies by 0.07 to 0.08 eV per atom and 147 volumes by 2.2% on average. Its competing phases and elements may have used any of our builds. Put on one zero, their energies agreed within 0.13 meV per atom in nine of ten, but about one magnetic run in fifty ended in another state."}, "notes": ["A learned potential took the relaxation's first steps, and DFT finished it. No distortion of lower symmetry was looked for, except any that an order of spins or orbitals brings, so the crystal may be unstable against one.", "The values with spin–orbit coupling rest on a further run, with no atom moved and the spins started along c. All the others leave it out. With Pa to Cm we haven't tested the coupling's effect on the formation energy against measurement, and it can differ much between functionals and between programs.", "The hull is built from a list of measured and predicted phases of these elements, in the same method. Most of those were relaxed by a learned potential and then loosely by DFT, which in a few left the potential's cell as it was.", "In our tests the cohesive energies of Th to Cm missed by up to 1 eV per atom.", "Without spin–orbit coupling, which lowers free atoms of Tl, Pb, Bi and Po, the cohesive energy is too high.", "The states at the Fermi level are averaged over about 0.1 eV.", "A label such as O1 counts that element's sites, in the structure's order.", "The formation energy is relative to hcp Tl, α-U, trigonal Te and O₂ molecules.", "Our list of phases has no other structure of this formula, so none was compared.", "A partly filled 5f shell has several states in r²SCAN, and a calculation can end in one that is up to 0.1 eV per atom above the lowest, with another gap and another ranking of the magnetic orders.", "The moments on uranium are the spins alone, without the orbital moment, which opposes the spin and is usually as large or larger. The real moments on uranium, and their order, may be quite different, or they may vanish.", "Uranium has no stable isotope, so this crystal is radioactive.", "r²SCAN can give a metal moments that are too large, or that the real one lacks, and can choose the wrong order."], "caution": "Some of these results are doubtful; see the notes after them.", "structure": {"cell": {"a": 7.336, "c": 18.935}, "sites": [["Tl", "6c", 0, 0, 0.3918], ["U", "3a", 0, 0, 0], ["Te", "9d", 0.5, 0, 0.5], ["O", "18h", 0.1363, 0.8637, 0.9332], ["O", "18h", 0.1312, 0.8688, 0.184]], "relaxed_in": "r²SCAN", "before_relaxation": {"source": "a calculated one from the Alexandria database", "space_group": "R-3m", "cell": {"a": 7.501, "c": 19.151}, "sites": [["Tl", "6c", 0, 0, 0.3964], ["U", "3a", 0, 0, 0], ["Te", "9d", 0.5, 0, 0.5], ["O", "18h", 0.1301, 0.8699, 0.9357], ["O", "18h", 0.1308, 0.8692, 0.1863]]}}, "values": {"formation_energy_eV_per_atom": -1.498, "energy_above_hull_meV_per_atom": 33, "cohesive_energy_eV_per_atom": 4.31, "band_gap_eV": 0.0, "states_at_fermi_level_per_eV_per_atom": 0.1, "unenhanced_sommerfeld_coefficient_mJ_per_K2_per_mol_of_atoms": 0.22, "density_g_per_cm3": 6.89, "volume_Å3_per_atom": 16.34, "magnetic_order": "antiferromagnetic", "kind_of_order_is_decided_in_this_method": false, "net_moment_μB_per_formula_unit": 0.0, "formation_energy_with_spin_orbit_eV_per_atom": -1.472, "band_gap_with_spin_orbit_eV": 0.0, "states_at_fermi_level_with_spin_orbit_per_eV_per_atom": 0.1, "dimensions_of_bonding": 3, "is_polar": false, "nearest_neighbours_Å": {"Te–O": 1.93, "U–O": 2.14, "Tl–O": 3.09}, "neighbours": {"Tl": "15 O at 3.09 to 3.69 Å [3 more O at 4.27 Å]", "U": "6 O at 2.14 Å [UO₆ octahedron]", "Te": "6 O (2 at 1.93 and 4 at 1.96 Å) [TeO₆ octahedron, angles 85 to 95°]", "O1": "1 Te at 1.93 Å, 1 U at 2.14 Å and 3 Tl (1 at 3.45 and 2 at 3.69 Å)", "O2": "2 Te at 1.96 Å (139° apart) and 2 Tl at 3.09 and 3.50 Å"}, "lowest_mixture_of_other_formulas": [{"formula": "TlTe2O6", "space_group": "C2/m", "share_of_atoms": 0.556, "formation_energy_eV_per_atom": -1.019, "structure_is_by_analogy": true}, {"formula": "Tl2U3O8(TeO3)2", "space_group": "P-1", "share_of_atoms": 0.389, "formation_energy_eV_per_atom": -2.346, "structure_is_by_analogy": true}, {"formula": "Tl2TeO6", "space_group": "P321", "share_of_atoms": 0.056, "formation_energy_eV_per_atom": -0.948, "structure_is_from": "the Materials Project"}], "energy_above_that_mixture_meV_per_atom": 33}, "notes_on_the_results": {"notes": ["Through its 15 O, Tl shares faces with 4 Tl, 3 U and 6 Te, and corners with 6 Tl and 3 Te. Through its 6 O, U shares faces with 6 Tl, and corners with 6 Te. Through its 6 O, Te shares faces with 4 Tl, and corners with 2 Tl, 2 U and 4 Te (Te–O–Te 139°).", "The magnetic order is undecided, since the lowest states are too close to rank with confidence.", "Its Fermi level lies about 0.7 eV above a gap of about 1.8 eV, with 4 electrons between them for every 36 atoms. r²SCAN puts the filled 5f levels of uranium too high and the empty ones too low, which can close a gap. Such salts are usually insulators, so the real crystal may well have a gap."]}, "run_times": {"relaxation_and_ground_state": ["The learned potential PET-OMat, first guess at the structure, which DFT may not use (18 atoms): 8 s on 4 vCPUs (Intel Xeon).", "r²SCAN single point, 3 runs (18 atoms): from 12 s (4×4×4 k-mesh, light settings) to 21 s (4×4×4 k-mesh, spin-polarised, light settings) on 4 vCPUs (Intel Xeon), summing to 50 s.", "r²SCAN single point, 3 runs (36 atoms, 32 k-points, spin-polarised, light settings): 12 to 19 s each on 16 vCPUs (Intel Xeon), summing to 50 s.", "r²SCAN relaxation, 6 runs: from 48 s (18 atoms, 7×7×7 k-mesh, 6 steps) to 12 min (36 atoms, 216 k-points, spin-polarised, 4 steps) on 16 vCPUs (Intel Xeon), summing to 22 min.", "r²SCAN single point with band energies (36 atoms, 216 k-points, bands at 144 k-points, spin-polarised): 97 s on 16 vCPUs (AMD EPYC).", "r²SCAN single point with density of states (36 atoms, 32 k-points, 256-point k-mesh for the density of states, spin-polarised): 2.2 min on 16 vCPUs (Intel Xeon).", "r²SCAN+SOC single point with density of states (36 atoms, 32 k-points, 256-point k-mesh for the density of states): 4.1 min on 16 vCPUs (Intel Xeon).", "Together these used 8.3 vCPU-hours."]}}